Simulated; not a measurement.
{"case": "Sb in place of As at the interface of Al₀.₂₅Ga₀.₇₅As on GaAs(001)", "method": "The results below are calculated by density functional theory, and not measured. Each follows the name of its functional. The learned potential PET-MAD relaxed 72 starting structures. From its lowest, r²SCAN in our DFT code (PAW, 500 eV, Gaussian smearing of 0.1 eV) relaxed 6 to 0.02 eV/Å on a shifted 3×3 k-mesh, and gave the listed sites' values on 5×5. The cell keeps the clean superlattice's size. HSE06, also in our DFT code, ran on the whole cell at r²SCAN's structures. Its value is its difference from r²SCAN on 2×2, added to r²SCAN's. Taking that on 2×2 with another shift instead moves the energies and shifts that are given by up to 0.01 eV. Band edges are the bulk crystal's in the same functional, placed in the cell by the potential at its atoms. For the lower density, only each region's lowest site, and any undistorted rival of a distorted one, were relaxed again by r²SCAN in a wider cell, with spin where they had it and values on 3×3. The meshes leave a change of under about 0.03 eV between the densities unresolved. A site has spin only where a moment is given. Nothing has spin–orbit coupling.", "check_against_measurements": "Eight partition energies, of B, P and As between Si or Ge and SiGe and of Be and Zn at junctions on GaAs and InP, were compared with values worked out from measured concentrations, after scaling to the measured alloy where that differed. r²SCAN had the preferred side right in all eight and missed them by 0.05 eV (root mean square), and HSE06 by 0.07 eV, against 0.12 eV for guessing no preference. Arsenic was tested only against Ge, and the values on Si are means over two ordered alloys, of which that with 25% Ge gave P no preference. No measurement tested the segregation energies to the interface itself, the shifts, the offsets, any interstitial, any other dopant or host, or any other sort of junction.", "numerical_checks": "In 13 cases at such junctions, r²SCAN single points in VASP came within 0.02 eV of our DFT code's for one segregation energy each and any shift, and a finer k-mesh moved those by up to 0.02 eV. A longer search found no lower site for that energy. In eight more, with Li, Na, Cu, Br, Tl, Pb, Sc and Cd, r²SCAN in VASP came within 0.03 eV.", "limits": "This is one ordered interface at 0 K, with one dopant atom in each cell. It has no steps, dislocations, vacancies, clusters or second phases, which can dominate a real sample, and nothing tests whether so much of the dopant would dissolve.", "interface": "Calculated figures here are r²SCAN's, unless another method is named. The cell is a coherent (001) superlattice of 28 Å of GaAs and 28 Å of Al₀.₂₅Ga₀.₇₅As, in the zinc-blende structure, at r²SCAN's lattice constant of GaAs (a = 5.667 Å). The Al₀.₂₅Ga₀.₇₅As has under 0.1% of strain. The Al₀.₂₅Ga₀.₇₅As is an ordered stand-in for the random alloy, in which every As has one Al and three Ga neighbours. Its cation planes are alternately half Al and pure Ga, and the boundary is taken at the plane of Ga before the first with Al. The atoms and the period were relaxed in r²SCAN from the ideal lattice's sites. No intermixed or stepped interface was tried, and there are no dislocations.", "definitions": "The segregation energy is that of the cell with Sb on the lowest site found at the interface, less that with it on the lowest found in one side's interior, both in place of As. It is negative where the dopant prefers the interface, which reaches from about 4.5 Å under the boundary to 3.5 Å over it. The boundary is the height at which GaAs, below, meets Al₀.₂₅Ga₀.₇₅As. The energies in sites count from that lowest site at the interface. Every cell is neutral and has one dopant, so in an interior too the dopants form a sheet. Its carriers can pass to the other side, 1 to 2 nm away, so that reference isn't a bulk crystal's at a set Fermi level. The shift is the rise that the dopant gives to the bands of Al₀.₂₅Ga₀.₇₅As against those of GaAs, from the electrostatic potential at each side's deep atoms, followed along its slope to the boundary. Only one of the cell's two interfaces is doped. An offset is the edge of Al₀.₂₅Ga₀.₇₅As less that of GaAs. It wasn't tried in place of Ga or Al or as an interstitial, where it may lie lower.", "dopant_density_in_1e14_per_cm2": 1.56, "segregation_energy_eV": {"from the interior of GaAs": {"r2SCAN": 0.0, "HSE06": 0.0}, "from the interior of Al₀.₂₅Ga₀.₇₅As": {"r2SCAN": -0.08, "HSE06": -0.07}}, "band_offset_shift_eV": {"r2SCAN": 0.0, "HSE06": 0.0}, "lowest_site_at_the_interface": {"relaxed_in": "r2SCAN", "place": "the fourth atomic layer of GaAs", "sort": "in place of As", "height_over_the_boundary_A": -4.3, "neighbours": "4 Ga at 2.58 Å", "replaces_atom": 65}, "partition_energy_eV": {"inside Al₀.₂₅Ga₀.₇₅As less inside GaAs": {"r2SCAN": 0.08, "HSE06": 0.07}}, "band_offsets_eV": {"r2SCAN": {"clean": {"valence": -0.13, "conduction": 0.21}, "doped": {"valence": -0.13, "conduction": 0.21}}, "HSE06": {"clean": {"valence": -0.13, "conduction": 0.19}, "doped": {"valence": -0.13, "conduction": 0.19}}}, "at_a_lower_density_in_r2SCAN": {"dopant_density_in_1e14_per_cm2": 0.78, "segregation_energy_eV": {"from the interior of GaAs": 0.0, "from the interior of Al₀.₂₅Ga₀.₇₅As": -0.08}, "band_offset_shift_eV": 0.0, "neighbours_at_the_interface": "4 Ga at 2.59 Å"}, "sites": [{"relaxed_in": "r2SCAN", "place": "the interior of GaAs", "sort": "in place of As", "height_over_the_boundary_A": -15.6, "neighbours": "4 Ga at 2.58 Å", "replaces_atom": 33, "counts_as_the_interface": false, "energy_eV": {"r2SCAN": 0.0, "HSE06": 0.0}}, {"relaxed_in": "r2SCAN", "place": "the eighth atomic layer of GaAs", "sort": "in place of As", "height_over_the_boundary_A": -9.9, "neighbours": "4 Ga at 2.58 Å", "replaces_atom": 49, "counts_as_the_interface": false, "energy_eV": {"r2SCAN": 0.0}}, {"relaxed_in": "r2SCAN", "place": "the fourth atomic layer of GaAs", "sort": "in place of As", "height_over_the_boundary_A": -4.3, "neighbours": "4 Ga at 2.58 Å", "replaces_atom": 65, "counts_as_the_interface": true, "energy_eV": {"r2SCAN": 0.0, "HSE06": 0.0}, "band_offset_shift_eV": {"r2SCAN": 0.0, "HSE06": 0.0}}, {"relaxed_in": "r2SCAN", "place": "the second atomic layer of GaAs", "sort": "in place of As", "height_over_the_boundary_A": -1.4, "neighbours": "4 Ga at 2.58 Å", "replaces_atom": 73, "counts_as_the_interface": true, "energy_eV": {"r2SCAN": 0.0, "HSE06": 0.0}, "band_offset_shift_eV": {"r2SCAN": 0.0, "HSE06": 0.0}}, {"relaxed_in": "r2SCAN", "place": "the first atomic layer of Al₀.₂₅Ga₀.₇₅As", "sort": "in place of As", "height_over_the_boundary_A": 1.4, "neighbours": "3 Ga at 2.58 Å and 1 Al at 2.59 Å", "replaces_atom": 81, "counts_as_the_interface": true, "energy_eV": {"r2SCAN": 0.08}, "band_offset_shift_eV": {"r2SCAN": 0.0}}, {"relaxed_in": "r2SCAN", "place": "the interior of Al₀.₂₅Ga₀.₇₅As", "sort": "in place of As", "height_over_the_boundary_A": 12.8, "neighbours": "3 Ga at 2.58 Å and 1 Al at 2.59 Å", "replaces_atom": 113, "counts_as_the_interface": false, "energy_eV": {"r2SCAN": 0.08, "HSE06": 0.07}}], "change_in_an_electrons_potential_energy": {"about": "In r²SCAN, with the dopant on that lowest site: the median over the other atoms in slices of 4 Å, against the deep atoms of GaAs.", "height_over_the_boundary_A": [-26, -22, -18, -14, -10, -6, -1, 2, 6, 10, 14, 18, 22, 26, 28], "eV": [0.0, 0.0, 0.0, 0.0, 0.0, -0.01, -0.01, 0.0, 0.0, 0.0, 0.0, 0.0, 0.0, 0.0, 0.0]}, "structures": {"about": "Cartesian positions in Å, both relaxed in r²SCAN. The doped one has the lowest site at the interface, and began from PET-MAD's relaxed structure. Atoms count from 1.", "cell": [[8.0147, 0.0, 0.0], [0.0, 8.0147, 0.0], [0.0, 0.0, 56.6979]], "boundary_z": 27.62, "clean": ["As 4.007 2.005 0.701", "As -0.001 6.013 0.701", "As 4.007 6.010 0.701", "As -0.001 2.002 0.701", "Ga -0.001 0.000 2.118", "Ga 4.007 4.007 2.118", "Ga 4.007 0.000 2.116", "Ga 0.000 4.007 2.116", "As 2.004 0.000 3.534", "As 6.011 4.007 3.534", "As 6.010 0.000 3.534", "As 2.003 4.007 3.534", "Ga 2.004 2.003 4.951", "Ga 6.011 6.011 4.951", "Ga 2.004 6.011 4.951", "Ga 6.011 2.004 4.951", "As 4.008 2.003 6.367", "As 0.000 6.011 6.368", "As 4.007 6.010 6.368", "As 0.000 2.003 6.367", "Ga 0.000 0.000 7.784", "Ga 4.007 4.007 7.784", "Ga 4.007 0.000 7.784", "Ga 0.000 4.007 7.784", "As 2.004 0.000 9.201", "As 6.011 4.007 9.201", "As 6.011 0.000 9.201", "As 2.004 4.007 9.201", "Ga 2.004 2.003 10.618", "Ga 6.011 6.011 10.618", "Ga 2.003 6.011 10.618", "Ga 6.011 2.004 10.618", "As 4.007 2.004 12.035", "As 0.000 6.011 12.035", "As 4.007 6.011 12.035", "As 0.000 2.004 12.034", "Ga -0.001 0.000 13.451", "Ga 4.007 4.008 13.451", "Ga 4.007 0.000 13.452", "Ga -0.001 4.007 13.451", "As 2.003 0.001 14.868", "As 6.010 4.008 14.868", "As 6.010 0.001 14.868", "As 2.003 4.008 14.868", "Ga 2.003 2.004 16.284", "Ga 6.010 6.012 16.285", "Ga 2.003 6.012 16.285", "Ga 6.010 2.005 16.284", "As 4.006 2.004 17.701", "As -0.001 6.012 17.701", "As 4.006 6.012 17.701", "As -0.001 2.005 17.701", "Ga -0.001 0.001 19.118", "Ga 4.006 4.008 19.118", "Ga 4.006 0.001 19.119", "Ga -0.001 4.008 19.118", "As 2.002 0.001 20.535", "As 6.009 4.008 20.535", "As 6.009 0.001 20.535", "As 2.002 4.008 20.535", "Ga 2.002 2.004 21.952", "Ga 6.009 6.011 21.952", "Ga 2.002 6.012 21.952", "Ga 6.010 2.004 21.952", "As 4.006 2.004 23.368", "As -0.002 6.011 23.368", "As 4.005 6.012 23.368", "As -0.002 2.005 23.368", "Ga -0.001 0.001 24.784", "Ga 4.006 4.008 24.784", "Ga 4.006 0.000 24.786", "Ga -0.001 4.008 24.786", "As 2.001 0.000 26.201", "As 6.008 4.007 26.201", "As 6.011 0.000 26.201", "As 2.004 4.007 26.201", "Ga 2.003 2.003 27.618", "Ga 6.010 6.011 27.618", "Ga 2.003 6.011 27.618", "Ga 6.010 2.003 27.618", "As 4.007 2.003 29.037", "As 0.000 6.011 29.037", "As 4.007 6.011 29.037", "As -0.001 2.003 29.037", "Al 0.000 0.000 30.454", "Al 4.008 4.007 30.453", "Ga 4.007 0.000 30.456", "Ga -0.001 4.007 30.456", "As 2.001 -0.001 31.872", "As 6.009 4.006 31.872", "As 6.013 -0.001 31.872", "As 2.006 4.006 31.872", "Ga 2.004 2.003 33.291", "Ga 6.011 6.010 33.291", "Ga 2.004 6.010 33.291", "Ga 6.011 2.003 33.291", "As 4.008 2.004 34.710", "As 0.000 6.012 34.710", "As 4.008 6.009 34.710", "As 0.000 2.002 34.710", "Al 0.000 0.000 36.127", "Al 4.007 4.007 36.127", "Ga 4.007 0.000 36.127", "Ga 0.000 4.007 36.127", "As 2.003 0.000 37.544", "As 6.010 4.007 37.545", "As 6.013 0.000 37.544", "As 2.006 4.007 37.544", "Ga 2.004 2.004 38.964", "Ga 6.011 6.011 38.964", "Ga 2.004 6.011 38.964", "Ga 6.011 2.003 38.964", "As 4.008 2.005 40.383", "As 0.000 6.013 40.383", "As 4.008 6.010 40.383", "As 0.000 2.002 40.383", "Al 0.000 0.000 41.800", "Al 4.007 4.008 41.800", "Ga 4.007 0.000 41.800", "Ga -0.001 4.007 41.800", "As 2.002 0.001 43.217", "As 6.009 4.008 43.217", "As 6.012 0.001 43.217", "As 2.005 4.008 43.217", "Ga 2.003 2.004 44.636", "Ga 6.010 6.011 44.637", "Ga 2.003 6.012 44.636", "Ga 6.010 2.004 44.636", "As 4.006 2.006 46.056", "As -0.001 6.013 46.056", "As 4.006 6.010 46.055", "As -0.001 2.003 46.055", "Al -0.001 0.000 47.473", "Al 4.006 4.008 47.473", "Ga 4.006 0.001 47.472", "Ga -0.001 4.008 47.472", "As 2.001 0.001 48.890", "As 6.008 4.008 48.890", "As 6.011 0.001 48.890", "As 2.003 4.008 48.890", "Ga 2.002 2.005 50.309", "Ga 6.010 6.012 50.309", "Ga 2.002 6.012 50.309", "Ga 6.010 2.004 50.309", "As 4.006 2.007 51.728", "As -0.001 6.014 51.728", "As 4.006 6.010 51.728", "As -0.001 2.002 51.728", "Al -0.001 0.001 53.147", "Al 4.006 4.008 53.147", "Ga 4.006 0.001 53.144", "Ga -0.001 4.008 53.144", "As 2.003 0.000 54.563", "As 6.010 4.008 54.563", "As 6.010 0.001 54.563", "As 2.003 4.007 54.563", "Ga 2.003 2.004 55.982", "Ga 6.010 6.011 55.982", "Ga 2.003 6.011 55.982", "Ga 6.011 2.004 55.982"], "doped": ["As 4.011 1.993 0.709", "As 0.003 6.000 0.710", "As 4.011 5.997 0.709", "As 0.003 1.990 0.709", "Ga 0.004 -0.012 2.124", "Ga 4.012 3.995 2.124", "Ga 4.012 -0.012 2.121", "Ga 0.005 3.995 2.122", "As 2.009 -0.012 3.537", "As 6.016 3.995 3.537", "As 6.015 -0.012 3.537", "As 2.008 3.995 3.537", "Ga 2.009 1.991 4.951", "Ga 6.016 5.999 4.950", "Ga 2.010 5.999 4.950", "Ga 6.016 1.991 4.951", "As 4.013 1.991 6.366", "As 0.006 5.999 6.363", "As 4.013 5.998 6.365", "As 0.006 1.991 6.365", "Ga 0.007 -0.014 7.778", "Ga 4.014 3.995 7.780", "Ga 4.014 -0.013 7.780", "Ga 0.007 3.996 7.778", "As 2.010 -0.014 9.193", "As 6.019 3.996 9.193", "As 6.019 -0.014 9.193", "As 2.009 3.996 9.193", "Ga 2.009 1.991 10.605", "Ga 6.020 5.998 10.609", "Ga 2.011 5.998 10.609", "Ga 6.021 1.991 10.605", "As 4.015 1.991 12.013", "As 0.008 5.998 12.026", "As 4.015 5.998 12.023", "As 0.008 1.991 12.023", "Ga 0.009 -0.011 13.439", "Ga 4.016 3.989 13.432", "Ga 4.016 -0.008 13.430", "Ga 0.009 3.994 13.440", "As 2.017 -0.007 14.849", "As 6.015 3.991 14.850", "As 6.015 -0.007 14.849", "As 2.017 3.990 14.850", "Ga 2.014 1.991 16.273", "Ga 6.007 5.999 16.254", "Ga 2.025 6.000 16.254", "Ga 6.020 1.992 16.273", "As 4.017 1.994 17.694", "As 0.009 6.002 17.639", "As 4.016 6.001 17.689", "As 0.009 1.995 17.689", "Ga 0.009 -0.036 19.072", "Ga 4.016 3.998 19.112", "Ga 4.016 -0.010 19.111", "Ga 0.009 4.026 19.073", "As 1.993 -0.030 20.507", "As 6.040 4.019 20.507", "As 6.039 -0.032 20.506", "As 1.993 4.017 20.508", "Ga 1.920 1.993 21.881", "Ga 6.018 6.001 21.966", "Ga 2.004 6.001 21.964", "Ga 6.106 1.993 21.878", "Sb 4.014 1.996 23.387", "As 0.004 6.004 23.388", "As 4.010 6.002 23.394", "As 0.004 1.996 23.384", "Ga 0.000 -0.012 24.812", "Ga 4.006 4.088 24.897", "Ga 4.006 -0.096 24.895", "Ga 0.000 4.004 24.811", "As 1.982 -0.030 26.268", "As 6.030 4.017 26.268", "As 6.031 -0.030 26.268", "As 1.982 4.016 26.269", "Ga 1.998 1.992 27.664", "Ga 6.033 6.001 27.703", "Ga 1.971 6.001 27.703", "Ga 6.008 1.993 27.663", "As 4.003 1.994 29.082", "As -0.006 6.001 29.139", "As 4.002 6.001 29.090", "As -0.005 1.994 29.089", "Al -0.007 0.003 30.523", "Al 4.000 3.996 30.504", "Ga 4.000 -0.009 30.506", "Ga -0.006 3.985 30.526", "As 1.999 -0.006 31.929", "As 5.997 3.993 31.929", "As 6.001 -0.006 31.929", "As 2.004 3.992 31.929", "Ga 2.002 1.993 33.350", "Ga 6.003 6.001 33.341", "Ga 1.998 6.001 33.342", "Ga 5.999 1.993 33.350", "As 4.001 1.994 34.770", "As -0.007 6.002 34.758", "As 4.001 5.999 34.761", "As -0.007 1.991 34.761", "Al -0.006 -0.012 36.175", "Al 4.001 3.999 36.179", "Ga 4.002 -0.013 36.179", "Ga -0.006 3.997 36.175", "As 1.995 -0.012 37.591", "As 6.005 3.997 37.592", "As 6.008 -0.012 37.591", "As 1.998 3.997 37.591", "Ga 1.998 1.993 39.007", "Ga 6.007 6.000 39.009", "Ga 1.998 6.000 39.009", "Ga 6.007 1.992 39.007", "As 4.003 1.994 40.424", "As -0.005 6.001 40.426", "As 4.003 5.998 40.425", "As -0.005 1.991 40.425", "Al -0.003 -0.011 41.840", "Al 4.004 3.996 41.839", "Ga 4.004 -0.011 41.839", "Ga -0.003 3.995 41.840", "As 1.999 -0.012 43.254", "As 6.006 3.995 43.254", "As 6.009 -0.012 43.254", "As 2.002 3.995 43.253", "Ga 2.002 1.992 44.670", "Ga 6.009 5.999 44.670", "Ga 2.002 5.999 44.670", "Ga 6.009 1.992 44.670", "As 4.005 1.993 46.087", "As -0.002 6.001 46.087", "As 4.005 5.997 46.087", "As -0.002 1.990 46.087", "Al -0.001 -0.012 47.501", "Al 4.007 3.995 47.501", "Ga 4.007 -0.012 47.501", "Ga -0.001 3.996 47.501", "As 2.002 -0.012 48.915", "As 6.009 3.995 48.915", "As 6.012 -0.012 48.915", "As 2.005 3.995 48.915", "Ga 2.004 1.992 50.332", "Ga 6.012 5.999 50.332", "Ga 2.004 5.999 50.332", "Ga 6.012 1.992 50.332", "As 4.008 1.994 51.748", "As 0.001 6.001 51.748", "As 4.008 5.997 51.748", "As 0.001 1.989 51.748", "Al 0.002 -0.012 53.164", "Al 4.009 3.995 53.164", "Ga 4.010 -0.012 53.161", "Ga 0.002 3.995 53.161", "As 2.006 -0.012 54.577", "As 6.013 3.995 54.577", "As 6.013 -0.012 54.577", "As 2.006 3.995 54.577", "Ga 2.007 1.991 55.993", "Ga 6.014 5.999 55.994", "Ga 2.007 5.999 55.994", "Ga 6.014 1.991 55.993"]}, "run_times": ["r²SCAN relaxation in our DFT code, 7 runs (160 atoms): 256 to 368 s each on 16 vCPUs (AMD EPYC).", "search of the dopant's sites with the learned potential PET-MAD (160 atoms): 111 s on 16 vCPUs (Intel Xeon).", "r²SCAN single point in our DFT code, 11 runs (160 to 320 atoms): 221 to 666 s each on 32 vCPUs (AMD EPYC).", "HSE06 single point in our DFT code, 10 runs (160 atoms): 165 to 220 s each on 32 vCPUs (AMD EPYC).", "r²SCAN single point in our DFT code, 10 runs (160 atoms): 90 to 124 s each on 16 vCPUs (AMD EPYC).", "r²SCAN relaxation in our DFT code, 4 runs (320 atoms): 217 to 485 s each on 32 vCPUs (AMD EPYC).", "r²SCAN band edges of a bulk crystal in our DFT code, 4 runs (2 to 8 atoms): 2 to 15 s each on 16 vCPUs (AMD EPYC).", "HSE06 band edges of a bulk crystal in our DFT code, 2 runs (2 to 8 atoms): 8 to 34 s each on 16 vCPUs (AMD EPYC)."]}